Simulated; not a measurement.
{"formula": "BaCu3S3", "space_group": "Pm-3n", "property": "plasma frequency and Fermi velocity", "method": {"name": "r²SCAN", "program": "The DFT code and BoltzTraP2 26.3.1", "known_error": "In our tests on 28 metals, its plasma frequencies missed the measured ones by 13% in the median and were mostly too high, most of all in the magnets Fe and FeSn, at 1.7 and 2.6 times the measured."}, "notes": ["BoltzTraP2 interpolated the bands from 40 irreducible k-points. The sums over the Fermi surface are at 300 K, without spin–orbit coupling. The plasma frequency is Drude's, unscreened. All electrons are taken to have one mean free path λ, which isn't calculated. Correlations that make electrons heavier are left out."], "structure": {"cell": {"a": 6.466}, "sites": [["Ba", "2a", 0, 0, 0], ["Cu", "6c", 0.25, 0, 0.5], ["S", "6d", 0.25, 0.5, 0]], "relaxed_in": "r²SCAN", "starting_structure": "a calculated one from the Alexandria database"}, "values": {"plasma_frequency_eV": 2.72, "rms_fermi_velocity_1e5_m_per_s": 4.36, "resistivity_times_mean_free_path_1e-16_ohm_m2": 29.2}, "ground_state": {"method": "r²SCAN", "program": "dft", "energy_above_hull_meV_per_atom": 0, "magnetic_order": "none"}, "notes_on_the_results": {"notes": ["On their own k-mesh, these sums have 0.29 states per eV and atom at the Fermi level."]}, "run_times": {"this_property": ["r²SCAN single point with band energies, 2 runs (14 atoms, 256 k-points): 16 s (bands at 20 k-points) and 32 s (bands at 40 k-points) on 4 vCPUs (AMD EPYC).", "r²SCAN single point with band energies (14 atoms, 256 k-points, bands at 320 k-points): 29 s on 16 vCPUs (AMD EPYC).", "BoltzTraP2, band interpolation and Boltzmann transport, 2 runs (14 atoms): 2 s (3 bands, 20 irreducible k-points) and 2 s (4 bands, 40 irreducible k-points) on 4 vCPUs (Intel Xeon).", "Together these used 11 vCPU-minutes."]}}